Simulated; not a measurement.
{"formula": "Ba5Al3F19", "space_group": "I4/m", "property": "refractive index and optical absorption", "method": {"name": "r²SCAN by independent particles, moved to HSE06's gap, without excitons, local fields, phonons or spin–orbit coupling", "program": "dft", "known_error": "In our tests on 54 crystals with direct gaps over 1.2 eV, it missed the refractive index measured below the gap by 3% on average, while Abbe numbers were about a quarter too high, and absorption near the edge was often only half the measured."}, "notes": ["The onsets rest on HSE06's gap, which is too narrow in such halides, and leave out excitons, which lower a real edge and so take back part of that error. In our tests on five, that gap lay from 1.5 eV under the measured edge of absorption to 0.3 above it.", "The remaining notes are on the crystal's structure and ground state.", "The gap of a halide in r²SCAN is typically 25 to 35% too narrow, by our tests."], "values": {"refractive_index_at_long_wavelengths": 1.49, "electronic_permittivity": 2.21, "refractive_index_at_589_nm": 1.49, "birefringence_at_long_wavelengths": 0.002, "birefringence_at_589_nm": 0.002, "abbe_number": 110, "onset_of_direct_absorption_at_1_per_μm_eV": 9.4, "onset_above_band_gap_eV": 0.13, "onset_of_direct_absorption_at_10_per_μm_eV": 10.42, "direct_absorption_at_589_nm_per_μm": 0, "efficiency_of_an_ideal_solar_cell_0.5_μm_thick_by_direct_absorption_percent": 0.0}, "structure": {"cell": {"a": 14.568, "c": 7.481}, "sites": [["Ba", "4d", 0, 0.5, 0.25], ["Ba", "8h", 0.0542, 0.2138, 0], ["Ba", "8h", 0.26, 0.4136, 0], ["Al", "4e", 0, 0, 0.2533], ["Al", "8h", 0.1775, 0.6579, 0], ["F", "2a", 0, 0, 0], ["F", "2b", 0, 0, 0.5], ["F", "8h", 0.0754, 0.3833, 0], ["F", "8h", 0.1232, 0.5471, 0], ["F", "8h", 0.233, 0.2339, 0], ["F", "16i", 0.0497, 0.8884, 0.2413], ["F", "16i", 0.0949, 0.6956, 0.1688], ["F", "16i", 0.114, 0.2432, 0.3338]], "relaxed_in": "r²SCAN", "starting_structure": "a calculated one from the Materials Project"}, "ground_state": {"method": "r²SCAN", "program": "dft", "energy_above_hull_meV_per_atom": 13, "magnetic_order": "none"}, "notes_on_the_results": {"notes": ["Every transition is moved up by 1.34 eV, which makes the least direct gap 9.30 eV, as in HSE06. The band gap in HSE06 is 9.27 eV, and without phonons nothing is absorbed between the two.", "The transition across r²SCAN's least direct gap, at Γ, is allowed: its Kane energy 2|p|²/m is 1.10 eV, as a mean over polarisations (1.6 across c and 0.00 along c). That is summed over the 5 transitions within about 0.03 eV of the lowest.", "The polarisations' onsets lie close together: their spread, from where one reaches 1 per μm to where all do, is 0.04 eV.", "Up to 16 eV, the mean ε₂, smoothed, has a peak of 2.4 at 12.5 eV."]}, "run_times": {"this_property": ["HSE06 single point with band energies (54 atoms, 3×3×3 k-mesh, bands at 5 k-points): 1.7 min on 32 vCPUs (AMD EPYC).", "r²SCAN single point with independent-particle optics, 2 runs (54 atoms, 24 k-points): 34 s (1 k-point for the optics, 183 empty bands) and 18 min (252 empty bands) on 16 vCPUs (AMD EPYC).", "Together these used 5.9 vCPU-hours."]}}